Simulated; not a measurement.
{"formula": "Sr3Ni2Sn3", "space_group": "C2/m", "property": "electric field gradients and quadrupole couplings", "method": {"name": "r²SCAN", "program": "our DFT code", "known_error": "In our tests on 74 crystals, 83 quadrupole couplings of various elements lay typically 10% from the measured ones, and within 25% four times in five, though small ones can be far off."}, "notes": ["The gradients are for atoms at rest. Vzz is the tensor's principal value of largest size. A coupling is the size of eQVzz/h, for the isotope's tabulated quadrupole moment Q (Stone, IAEA, INDC(NDS)-0833, 2021). A site's number counts its element's sites in the structure's order.", "Spin–orbit coupling is left out, which can move the gradients at and beside Sn. In our tests it moved some heavy elements' by next to nothing, and Bi's in Bi₂Se₃ by over half.", "The gradient at Ni is less sure than the known error says. In our repeats of gradients over 0.3 × 10²¹ V/m² that passed our other checks, our DFT code's and VASP's sizes differed by over a quarter at 17 of 48 sites of Ni and 12 of 44 of Ir, against 4% of all others."], "caution": "Some of these results are doubtful; see the notes after them.", "structure": {"cell": {"a": 18.066, "b": 4.349, "c": 5.654, "beta": 101.7}, "sites": [["Sr", "2a", 0, 0, 0], ["Sr", "4i", 0.1581, 0, 0.5647], ["Ni", "4i", 0.222, 0, 0.0762], ["Sn", "2d", 0, 0.5, 0.5], ["Sn", "4i", 0.3478, 0, 0.941]], "relaxed_in": "r²SCAN", "starting_structure": "a calculated one from the Alexandria database"}, "values": {"sites": {"Sr1": {"Vzz_1e21_V_per_m2": 2.46, "asymmetry": 0.43, "isotope": "87Sr", "quadrupole_coupling_size_MHz": 18.1, "highest_NQR_line_MHz": 2.98}, "Sr2": {"Vzz_1e21_V_per_m2": -3.75, "asymmetry": 0.03, "isotope": "87Sr", "quadrupole_coupling_size_MHz": 27.7, "highest_NQR_line_MHz": 4.61}, "Ni": {"Vzz_1e21_V_per_m2": -3.65, "asymmetry": 0.86, "Vzz_axis": "along b", "isotope": "61Ni", "quadrupole_coupling_size_MHz": 14.3, "highest_NQR_line_MHz": 7.99}, "Sn1": {"Vzz_1e21_V_per_m2": 11.9, "asymmetry": 0.14}, "Sn2": {"Vzz_1e21_V_per_m2": 17.2, "asymmetry": 0.95}}}, "ground_state": {"method": "r²SCAN", "program": "our DFT code", "energy_above_hull_meV_per_atom": 82, "magnetic_order": "none"}, "notes_on_the_results": {"notes": ["By Löwdin's projections, Ni's d orbitals hold 8.95 electrons, and dxy + dx²−y² − (dxz + dyz)/2 − dz² is +0.11, with z along the axis of Vzz. These counts move charge from anions to cations, so they compare only between sites with like neighbours, and to about 0.03 electron. A positive imbalance makes Vzz more positive, but uneven p orbitals, which aren't counted, often outweigh it.", "At Sr1, Sr2, Sn1 and Sn2, a coarser mesh of k-points may change the gradient by up to a quarter, or by 0.04 × 10²¹ V/m² where it is small.", "Where the asymmetry is near 1, Vzz's sign and axis say little."]}, "run_times": {"this_property": ["Our DFT code, r²SCAN single point with electric field gradients, 2 runs (8 atoms): 23 s (972 k-points) and 50 s (1,920 k-points) on 16 vCPUs (AMD EPYC).", "Our DFT code, r²SCAN single point (8 atoms, 480 k-points): 19 s on 16 vCPUs (AMD EPYC).", "Together these used 25 vCPU-minutes."]}}